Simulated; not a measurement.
{"formula": "Zr2Ir3Ga9", "space_group": "Cmcm", "property": "relaxed structure and formation energy", "method": {"name": "r²SCAN", "program": "dft", "known_error": "On alloys and other crystals with few anions or none in our tests, it missed measured formation enthalpies by 0.05 eV per atom and volumes by 1.5% on average. Its competing phases and elements may have used any of our builds. Put on one zero, their energies agreed within 0.13 meV per atom in nine of ten, but about one magnetic run in fifty ended in another state."}, "notes": ["A learned potential took the relaxation's first steps, and DFT finished it. No distortion of lower symmetry was looked for, except any that an order of spins or orbitals brings, so the crystal may be unstable against one.", "The values with spin–orbit coupling rest on a further run, with no atom moved. All the others leave it out.", "The hull is built from a list of measured and predicted phases of these elements, in the same method. Most of those were relaxed by a learned potential and then loosely by DFT, which in a few left the potential's cell as it was.", "In our tests the cohesive energies of 22 transition metals missed by 0.4 eV per atom on average, and a compound carries its elements' errors in proportion.", "The states at the Fermi level are averaged over about 0.1 eV.", "A label such as Ir1 counts that element's sites, in the structure's order.", "The formation energy is relative to ω-Zr (lower in r²SCAN than its usual form), fcc Ir and α-Ga.", "Our list of phases has no other structure of this formula, so none was compared."], "structure": {"cell": {"a": 12.885, "b": 7.438, "c": 9.235}, "sites": [["Zr", "8g", 0.1633, 0.1671, 0.25], ["Ir", "4a", 0, 0, 0], ["Ir", "8e", 0.3278, 0, 0], ["Ga", "4c", 0, 0.8731, 0.25], ["Ga", "8f", 0, 0.3318, 0.0735], ["Ga", "8g", 0.1065, 0.5577, 0.25], ["Ga", "16h", 0.1681, 0.1658, 0.5803]], "relaxed_in": "r²SCAN", "before_relaxation": {"source": "a guess, made by putting other elements into another crystal's structure, and relaxing or resizing it with learned potentials", "space_group": "Cmcm", "cell": {"a": 12.881, "b": 7.448, "c": 9.241}, "sites": [["Zr", "8g", 0.1641, 0.1663, 0.25], ["Ir", "4a", 0, 0, 0], ["Ir", "8e", 0.3296, 0, 0], ["Ga", "4c", 0, 0.873, 0.25], ["Ga", "8f", 0, 0.331, 0.0737], ["Ga", "8g", 0.1047, 0.5604, 0.25], ["Ga", "16h", 0.1688, 0.1652, 0.5785]]}}, "values": {"formation_energy_eV_per_atom": -0.618, "energy_above_hull_meV_per_atom": 0, "cohesive_energy_eV_per_atom": 4.78, "band_gap_eV": 0.0, "states_at_fermi_level_per_eV_per_atom": 0.14, "unenhanced_sommerfeld_coefficient_mJ_per_K2_per_mol_of_atoms": 0.34, "density_g_per_cm3": 10.41, "volume_Å3_per_atom": 15.8, "magnetic_order": "none", "formation_energy_with_spin_orbit_eV_per_atom": -0.608, "band_gap_with_spin_orbit_eV": 0.0, "states_at_fermi_level_with_spin_orbit_per_eV_per_atom": 0.15, "dimensions_of_bonding": 3, "is_polar": false, "nearest_neighbours_Å": {"Ir–Ga": 2.49, "Zr–Ga": 2.93}, "neighbours": {"Zr": "11 Ga at 2.93 to 3.08 Å and 6 Ir (2 at 3.36, 2 at 3.37 and 2 at 3.39 Å)", "Ir1 and Ir2": "8 Ga at 2.49 to 2.64 Å and 4 Zr at 3.36 to 3.39 Å", "Ga1 and Ga3": "2 Ir at 2.49 to 2.50 Å, 6 Ga at 2.69 to 2.75 Å and 2 Zr at 3.00 to 3.08 Å", "Ga2": "3 Ir (1 at 2.56 and 2 at 2.64 Å), 9 Ga (5 at 2.71 to 2.87 and 4 at 3.26 to 3.39 Å) and 2 Zr at 2.93 Å", "Ga4": "3 Ir (1 at 2.51, 1 at 2.59 and 1 at 2.60 Å), 6 Ga at 2.69 to 3.13 Å and 3 Zr (1 at 2.93, 1 at 2.95 and 1 at 3.05 Å)"}, "lowest_mixture_of_other_formulas": [{"formula": "Ir4Ga9", "space_group": "I4_1/acd", "share_of_atoms": 0.429, "formation_energy_eV_per_atom": -0.486, "structure_is_by_analogy": true}, {"formula": "ZrIrGa2", "space_group": "I4mm", "share_of_atoms": 0.33, "formation_energy_eV_per_atom": -0.794, "structure_is_by_analogy": true}, {"formula": "ZrGa3", "space_group": "I4/mmm", "share_of_atoms": 0.242, "formation_energy_eV_per_atom": -0.521, "structure_is_from": "the Materials Project"}], "energy_above_that_mixture_meV_per_atom": -22}, "notes_on_the_results": {"notes": ["The relaxed crystal is itself among the listed phases, one built by analogy with a form of Ce₂Ir₃Ga₉.", "No lower state came from starting with parallel spins."]}, "run_times": {"relaxation_and_ground_state": ["The learned potential PET-MAD, first guess at the structure, which DFT may not use (28 atoms): 11 s on 4 vCPUs (Intel Xeon).", "r²SCAN single point, 2 runs (28 atoms): 24 s (72 k-points, light settings) and 37 s (3×3×3 k-mesh, spin-polarised) on 4 vCPUs (Intel Xeon).", "r²SCAN single point, 3 runs (28 atoms): from 23 s (240 k-points) to 29 s (72 k-points, spin-polarised, light settings) on 16 vCPUs (Intel Xeon), summing to 81 s.", "r²SCAN relaxation (28 atoms, 96 k-points, 6 steps): 24 s on 16 vCPUs (Intel Xeon).", "r²SCAN single point with band energies (28 atoms, 135 k-points, bands at 106 k-points): 31 s on 16 vCPUs (AMD EPYC).", "r²SCAN single point with density of states (28 atoms, 48 k-points, 384-point k-mesh for the density of states): 30 s on 16 vCPUs (Intel Xeon).", "r²SCAN+SOC single point with density of states (28 atoms, 48 k-points, 384-point k-mesh for the density of states): 2.5 min on 16 vCPUs (Intel Xeon).", "Together these used 89 vCPU-minutes."]}}